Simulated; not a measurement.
{"formula": "Sr2Ag2Zn3", "space_group": "C2/m", "property": "optical response and colour of a metal", "method": {"name": "r²SCAN", "program": "dft", "known_error": "In our tests on 21 metals, its reflectance near 633 nm missed the measured one by 4 percentage points in the median, but by 19 to 28 in copper, TiN and AuAl₂, and in an earlier test by 38 in VN."}, "notes": ["The spectrum is that of independent particles, without local fields or spin–orbit coupling. The free electrons' damping isn't calculated, but taken as 0.1 eV. The transitions between bands are smeared by 0.1 eV, and their lifetimes, which would smooth peaks and dips, are left out.", "A reflectance is a flat surface's at normal incidence, and the colour is that of its mirror reflection in daylight. They and ε are means over polarisations. The film is free-standing and has that mean ε, and the sunlight is AM1.5G. The sphere is far smaller than the wavelength, and a value for a range is a mean over photon energy.", "r²SCAN puts the filled d bands of Ag too high, so any transitions from them begin too low, in a true metal by some tenths of an eV.", "The lowest plasmon is taken as the first energy at which ε₁ rises through zero with an ε₂ under 2, or under 5 if that zero is sharp. The strongest peak of energy loss can lie far higher. Over 8 eV ε₁ often grazes zero, so the plasmon can be many eV wide, and another zero could have counted. Its energy hasn't been tested against measurement."], "values": {"unscreened_plasma_energy_of_free_electrons_eV": 4.61, "least_unscreened_plasma_energy_over_polarisations_eV": 2.92, "polarisation_of_plasmon_and_onset": "in the direction in which the crystal conducts best", "lowest_plasmon_eV": 8.74, "interband_onset_eV": null, "reflectance_percent": {"450 nm": 64, "550 nm": 67, "633 nm": 71, "650 nm": 72}, "permittivity_at_633_nm": {"ε1": -11, "ε2": 9.5}, "interband_ε2": {"0.5 eV": 81, "0.75 eV": 43, "1 eV": 34, "1.25 eV": 21, "1.5 eV": 14, "2 eV": 8.8, "3 eV": 4.5, "5 eV": 3.0}, "plasmonic_quality_−ε1/ε2_at_633_nm": 1.2, "colour_CIELAB": {"L*": 86, "a*": 2, "b*": 3, "C*": 3}, "sunlight_absorbed_by_an_opaque_piece_percent": 29, "daylight_through_a_10_nm_film_percent": 42, "width_of_hyperbolic_range_eV": 0.0, "absorption_of_a_small_sphere_in_water_um2_per_um3": {"400 to 700 nm": 32, "700 to 1350 nm": 4.8}, "mean_interband_ε2_from_800_to_2500_nm": 35}, "structure": {"cell": {"a": 11.286, "b": 4.562, "c": 6.996, "beta": 105.99}, "sites": [["Sr", "4i", 0.3215, 0, 0.2767], ["Ag", "4i", 0.4087, 0, 0.8073], ["Zn", "2a", 0, 0, 0], ["Zn", "4i", 0.052, 0, 0.3679]], "relaxed_in": "r²SCAN", "starting_structure": "a calculated one from the Alexandria database"}, "ground_state": {"method": "r²SCAN", "program": "dft", "energy_above_hull_meV_per_atom": 38, "magnetic_order": "none"}, "notes_on_the_results": {"notes": ["The free electrons' plasma energy is 4.61 eV (5.4 at 6° from c, 5.1 along b and 2.9 nearly perpendicular to the bc plane). The plasmon is given for light polarised in the direction in which the crystal conducts best. With the transitions between bands, the lowest plasmon lies at 8.74 eV, where that polarisation's ε₁ rises through zero and ε₂, with the free electrons' part, is 1.1.", "Up to 8 eV, the mean ε₂ of the transitions between bands has a local peak of 3.7 at 5.4 eV. For light polarised in the direction in which the crystal conducts best, the ε₂ of the transitions between bands is already over 1 at 0.3 eV, the lowest energy that is looked at, so no onset is given. A clear window, in which it stays under 1 just above the plasmon, is looked for only where the plasmon lies under 5 eV.", "At 633 nm, by axis, ε is −16 + 7.5i at 3° from c, −14 + 8.1i along b and −4.0 + 13i nearly perpendicular to the bc plane. Depending on the polarisation, the reflectance runs from 54 to 82%, a contrast of 28 points.", "Between 0.5 and 5 eV, a small sphere of it in water absorbs with its most prominent peak at 3.24 eV, where its cross-section for each volume is 108 μm² per μm³ and ε is −3.4 + 2.1i for the polarisation that absorbs most. The sphere's plasmon needs ε₁ near −3.5 and a small ε₂.", "From 4.92 eV to 6.20 eV, ε₁ is negative for one polarisation and positive for another. But to count as hyperbolic it has to be larger in size than ε₂ in both, and no such range is 0.05 eV wide. Within that stretch it comes nearest at 5.47 eV, where ε is −0.66 + 3.7i nearly perpendicular to the ab plane and 0.59 + 3.4i at 8° from a."]}, "run_times": {"this_property": ["r²SCAN single point with independent-particle optics (7 atoms, 392 k-points, 196-point k-mesh for the optics, 107 bands, k·p interpolation between the k-points): 92 s on 4 vCPUs (AMD EPYC)."]}}